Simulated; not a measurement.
{"material": "amorphous Ga₃₀As₂₁Se₄₉", "family": "selector and phase-change alloys", "design": {"base": "Se", "second": "As", "second_percent": 21, "third": "Ga", "third_percent": 30, "fourth": null, "fourth_percent": 0}, "nominal_atomic_percent": {"As": 21.0, "Ga": 30.0, "Se": 49.0}, "method": "One cell of this glass, which learned potentials quenched from the melt and DFT then relaxed. One cell's values scatter about the glass's. The melts were cooled under a load, which was chosen to bring six trial glasses near their measured densities. So fast a quench leaves more disorder than a real glass has, and the composition may really crystallise or unmix. VASP then calculated the cells in r²SCAN+rVV10 at one k-point, without spin. A learned potential proposes how the ions follow a strain or a field, and directions in which it slides are pinned. That can leave one cell's modulus a fifth too high. The moduli are Voigt's averages, an upper bound. Neighbours are counted within 0.4 Å of the sum of their covalent radii but not across four-membered rings, and their means are over the atoms. The mean bond length averages each kind of bond's median. The formation energy is from the elements' crystals and molecules, with no correction. The electrons' responses are plain r²SCAN's. The spectrum is of independent electrons on a finer mesh, with the empty bands raised by HSE06's shift. Tauc's line is fitted where α is 100,000 to 400,000 per cm. The index is at 1550 nm, from that spectrum alone. The index leaves out the defects' absorption, below the Tauc gap or under 0.25 eV in r²SCAN. A nearly gapless cell's index can be a fifth from the others'.", "check_against_measurements": {"summary": "Against measurements on chalcogenide films and glasses, this method's mean error, and its root-mean-square error in a change, were: density 3% low and 4% (32 cases, and 1 with no value); Young's modulus 14% low and 20% (32 cases); index 7% high and 11% (18 cases); dielectric constant κ 4% high and 24% (8 cases, and 2 with no value); Tauc gap 22% low and 29% (27 cases). Over amorphous materials of all sorts, they were 1% high and 2% for 50 bond lengths, and 1% high and 13% for 53 coordination numbers. Between like materials the Tauc gap did no better than predicting no change. There were too few cases to judge dielectric constant κ. No formation energy or thermal conductivity was compared.", "properties": {"density": {"bar": "met", "least_change_taken_as_resolved": "10%"}, "Young's modulus": {"bar": "missed, with an error in a change of 20%, against a bar of 13% and 44% for predicting no change", "least_change_taken_as_resolved": "22%"}, "refractive index": {"bar": "missed, with an error in a change of 11%, against a bar of 3.5% and 22% for predicting no change", "least_change_taken_as_resolved": "13%"}, "mean bond length": {"bar": "missed, with an error in a change of 2.7% among films, against a bar of 2% and 22% for predicting no change", "least_change_taken_as_resolved": "4%"}, "mean coordination number": {"bar": "missed, with an error in a change of 13% (15% among films), against a bar of 10% and 69% for predicting no change", "least_change_taken_as_resolved": "17%"}}, "failed": {"Tauc gap, between like materials": "an error in a change of 29%, against a bar of 9% and 24% for predicting no change"}}, "atoms_in_the_cell": {"As": 21, "Ga": 31, "Se": 50}, "density_g_per_cm3": 4.729, "youngs_modulus_gpa": 36.353, "mean_coordination": 3.137, "mean_bond_length_angstrom": 2.443, "formation_energy_ev_per_atom": -0.423, "static_dielectric_constant": 11.076, "refractive_index": 2.792, "tauc_gap_ev": 1.467, "bulk_modulus_gpa": 27.151, "shear_modulus_gpa": 14.236, "electronic_dielectric_constant": 7.959, "hse06_gap_between_levels_at_gamma_ev": 0.92, "failures": [], "structure_from_the_learned_potential": {"cubic_cell_side_angstrom": 13.851, "positions_angstrom": {"As": [[9.365, 12.212, 5.728], [13.474, 4.366, 7.527], [5.664, 11.827, 5.505], [2.788, 4.0, 9.38], [1.516, 5.772, 8.172], [6.57, 3.075, 7.806], [8.738, 2.436, 8.973], [3.145, 2.098, 7.817], [3.682, 5.137, 6.047], [1.007, 0.859, 7.83], [6.633, 7.129, 11.263], [1.262, 2.925, 10.883], [6.035, 5.725, 5.677], [3.149, 2.824, 5.494], [1.845, 13.1, 9.52], [7.67, 10.914, 4.294], [7.184, 3.607, 5.503], [6.86, 5.133, 9.75], [7.746, 9.199, 10.494], [13.488, 2.466, 9.124], [4.403, 13.702, 8.779]], "Ga": [[0.279, 10.401, 1.675], [0.044, 10.876, 11.431], [2.734, 6.028, 3.98], [9.704, 0.89, 12.955], [10.604, 8.038, 6.062], [0.254, 4.988, 11.839], [2.728, 12.182, 1.297], [6.366, 0.659, 7.516], [12.313, 11.219, 7.57], [11.652, 2.73, 3.347], [0.686, 3.421, 5.412], [4.233, 3.468, 1.088], [1.436, 10.888, 8.275], [9.438, 4.367, 6.113], [9.777, 13.33, 2.544], [3.7, 9.589, 3.295], [4.274, 11.549, 12.186], [0.782, 4.121, 1.477], [5.987, 6.534, 3.338], [7.15, 6.631, 7.82], [6.771, 13.637, 10.792], [7.886, 2.938, 1.836], [11.064, 4.404, 13.617], [11.611, 13.286, 10.31], [10.911, 11.243, 13.229], [9.978, 6.333, 2.924], [0.177, 9.021, 5.032], [2.741, 8.35, 10.211], [7.442, 11.349, 0.233], [4.673, 4.776, 10.826], [9.324, 7.735, 13.24]], "Se": [[11.881, 13.471, 7.966], [7.859, 5.352, 2.321], [6.94, 8.964, 8.247], [9.351, 9.902, 0.648], [10.92, 1.551, 11.097], [11.155, 4.861, 4.421], [5.682, 10.02, 13.364], [9.419, 1.732, 3.381], [7.449, 12.537, 2.457], [0.609, 12.692, 2.172], [10.257, 11.458, 10.994], [2.295, 10.073, 11.841], [13.301, 9.834, 9.336], [5.799, 2.024, 2.2], [1.124, 5.916, 13.826], [3.245, 9.34, 8.158], [8.307, 13.797, 8.913], [0.386, 11.269, 6.052], [4.099, 5.857, 1.981], [12.49, 2.939, 1.067], [0.512, 5.244, 3.689], [3.638, 13.449, 13.412], [7.522, 13.632, 13.069], [4.947, 1.328, 10.609], [11.06, 12.088, 4.072], [9.712, 7.8, 10.852], [0.729, 6.864, 10.199], [11.154, 13.416, 0.554], [4.206, 7.066, 11.713], [10.333, 2.454, 7.232], [5.257, 3.534, 12.758], [11.741, 4.957, 11.433], [12.87, 8.962, 2.997], [13.19, 1.573, 4.683], [12.883, 7.587, 6.544], [9.383, 8.268, 4.07], [12.883, 9.856, 13.358], [9.58, 6.317, 7.556], [11.071, 6.64, 0.774], [8.917, 3.159, 13.495], [3.786, 11.915, 3.942], [7.246, 6.575, 13.47], [5.465, 11.724, 10.049], [6.264, 0.255, 5.213], [2.253, 2.304, 1.608], [0.006, 13.237, 11.353], [10.109, 10.277, 7.125], [2.589, 9.694, 1.169], [2.565, 8.284, 4.94], [5.941, 8.851, 2.934]]}}, "structure_relaxed_by_dft": {"cubic_cell_side_angstrom": 13.921, "positions_angstrom": {"As": [[9.411, 12.274, 5.738], [13.615, 4.435, 7.519], [5.752, 11.775, 5.479], [2.814, 4.047, 9.404], [1.621, 5.827, 8.169], [6.528, 3.077, 7.901], [8.72, 2.36, 9.038], [3.089, 2.125, 7.817], [3.648, 5.084, 6.07], [0.9, 1.02, 7.7], [6.702, 7.185, 11.369], [1.291, 2.973, 10.901], [6.01, 5.754, 5.751], [3.185, 2.783, 5.438], [1.682, 13.086, 9.125], [7.774, 11.008, 4.191], [7.113, 3.609, 5.573], [6.892, 5.191, 9.796], [7.728, 9.295, 10.583], [13.545, 2.543, 9.154], [4.214, 13.902, 8.963]], "Ga": [[0.328, 10.434, 1.722], [0.172, 10.984, 11.475], [2.723, 6.009, 3.986], [9.784, 0.92, 12.979], [10.624, 8.043, 6.103], [0.29, 5.06, 11.856], [2.825, 12.163, 1.443], [6.324, 0.665, 7.565], [12.367, 11.258, 7.562], [11.694, 2.78, 3.37], [0.709, 3.431, 5.381], [4.274, 3.485, 1.094], [1.417, 10.587, 8.13], [9.403, 4.35, 6.148], [9.861, 13.457, 2.534], [3.662, 9.567, 3.389], [4.321, 11.545, 12.389], [0.797, 4.136, 1.453], [5.998, 6.514, 3.395], [7.126, 6.706, 7.867], [6.633, 13.711, 10.924], [7.959, 2.973, 1.813], [11.145, 4.46, 13.668], [11.756, 13.389, 10.307], [11.013, 11.363, 13.316], [10.028, 6.356, 2.963], [0.088, 8.955, 4.984], [2.787, 8.341, 10.298], [7.516, 11.451, 0.266], [4.707, 4.817, 10.866], [9.377, 7.831, 13.351]], "Se": [[12.016, 13.531, 7.962], [7.908, 5.36, 2.385], [6.996, 9.052, 8.315], [9.449, 10.019, 0.674], [11.045, 1.558, 11.111], [11.177, 4.882, 4.502], [5.781, 10.043, 13.531], [9.467, 1.778, 3.392], [7.507, 12.718, 2.434], [0.69, 12.708, 2.274], [10.498, 11.519, 11.024], [2.353, 10.076, 11.91], [13.374, 9.918, 9.391], [5.865, 2.058, 2.192], [1.191, 5.918, 13.864], [3.393, 9.333, 8.24], [8.171, 13.801, 9.007], [0.382, 11.231, 6.016], [4.122, 5.892, 1.998], [12.547, 2.994, 1.082], [0.495, 5.252, 3.66], [3.714, 13.446, 13.619], [7.583, 13.726, 13.126], [4.819, 1.416, 10.808], [11.124, 12.21, 4.08], [9.723, 7.909, 10.95], [0.744, 6.939, 10.208], [11.243, 13.552, 0.538], [4.254, 7.087, 11.804], [10.29, 2.414, 7.273], [5.33, 3.592, 12.82], [11.842, 5.011, 11.485], [12.871, 9.004, 2.951], [13.248, 1.595, 4.672], [12.901, 7.611, 6.597], [9.461, 8.32, 4.086], [13.029, 10.042, 13.415], [9.555, 6.332, 7.579], [11.118, 6.681, 0.788], [9.003, 3.191, 13.532], [3.785, 11.913, 4.025], [7.295, 6.673, 13.605], [5.338, 11.801, 10.192], [6.22, 0.19, 5.281], [2.284, 2.32, 1.585], [0.374, 13.372, 11.189], [10.169, 10.329, 7.128], [2.623, 9.68, 1.221], [2.461, 8.242, 4.984], [5.936, 8.873, 3.281]]}}, "run_times": ["melt and quench on a learned NEP in LAMMPS, and an anneal on PET-MAD-S 1.6, 6 runs (98 to 102 atoms): 813 to 1,513 s each on 4 vCPUs (AMD EPYC, Intel Xeon).", "r²SCAN+rVV10 relaxation in VASP, 6 runs (98 to 102 atoms): 368 to 935 s each on 16 vCPUs (AMD EPYC, Intel Xeon).", "r²SCAN response to a field in VASP, 4 runs (98 to 102 atoms): 1,291 to 2,281 s each on 16 vCPUs (AMD EPYC, Intel Xeon).", "r²SCAN+rVV10 force constants in VASP, 4 runs (98 to 102 atoms): 375 to 735 s each on 16 vCPUs (AMD EPYC, Intel Xeon).", "r²SCAN+rVV10 elastic constants in VASP, 6 runs (98 to 102 atoms): 665 to 1,028 s each on 16 vCPUs (AMD EPYC, Intel Xeon).", "HSE06 levels in VASP, 4 runs (98 to 102 atoms): 132 to 226 s each on 16 vCPUs (AMD EPYC, Intel Xeon).", "r²SCAN optical spectrum in VASP, 4 runs (98 to 102 atoms): 337 to 435 s each on 16 vCPUs (AMD EPYC, Intel Xeon)."]}